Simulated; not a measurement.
{"formula": "Cs4Mn2PdF12", "space_group": "I4_1/amd", "property": "infrared spectrum", "method": {"name": "r²SCAN+U (U = 1.7 eV on Mn), from the harmonic vibrations at Γ and the Born charges, with those charges from Berry phases, and with the electronic permittivity in HSE06", "program": "dft", "known_error": "In our tests of r²SCAN on 200 measured infrared and Raman lines of 41 crystals, half of the frequencies were within 1.6% and nine in ten within 7%, soft ones worst, but no intensity was compared with a measurement; none of those tests was on a magnet."}, "notes": ["In our tests HSE06's electronic permittivity was 5% below the measured one in MnO, and 7 to 25% below PBEsol+U's in four oxides.", "By symmetry, the optical modes are 8A1g + 9B1g + 4B2g + 16Eg, seen in Raman spectra alone; 9A2u + 15Eu, seen in infrared spectra alone; and 3A1u + 4A2g + 3B1u + 9B2u, seen in neither.", "Only a few kinds of bond are examined in naming a mode's motion, so it may also stretch others.", "The lines are at their harmonic, transverse frequencies. Stability away from Γ wasn't calculated. Intensities are areas, averaged over directions and for a mole of the formula as it's written. A relative one has the largest as 100, and is null where symmetry forbids the line. Brackets give the direction of the field that is absorbed. Only the main shares of the kinetic energy are given.", "The remaining notes are on the crystal's structure and ground state.", "In our tests on five chlorides and bromides, the gap in r²SCAN with a U was up to 1.5 eV too narrow. We have tested no fluoride, whose gap may be several eV too narrow.", "r²SCAN+U can choose the wrong magnetic order, or give one to a crystal that really has none."], "caution": "Some of these results are doubtful; see the notes after them.", "values": {"infrared_active_lines": 24, "strongest_line_cm-1": 586, "its_intensity_km_per_mol": 898, "total_intensity_km_per_mol": 3897, "highest_polar_longitudinal_frequency_cm-1": 647, "lines": [{"frequency_cm-1": 45, "symmetry": "Eu (⊥ c)", "relative_intensity": 0, "raman_active": false, "kinetic_energy": "Cs 89%"}, {"frequency_cm-1": 46, "symmetry": "Eg", "relative_intensity": null, "raman_active": true, "kinetic_energy": "Cs 54%, F 23%"}, {"frequency_cm-1": 47, "symmetry": "A2g", "relative_intensity": null, "raman_active": false, "kinetic_energy": "Cs 100%"}, {"frequency_cm-1": 52, "symmetry": "Eg", "relative_intensity": null, "raman_active": true, "kinetic_energy": "Cs 81%"}, {"frequency_cm-1": 53, "symmetry": "B2g", "relative_intensity": null, "raman_active": true, "kinetic_energy": "Cs 100%"}, {"frequency_cm-1": 54, "symmetry": "Eu (⊥ c)", "relative_intensity": 0, "raman_active": false, "kinetic_energy": "Cs 89%"}, {"frequency_cm-1": 58, "symmetry": "A1u", "relative_intensity": null, "raman_active": false, "kinetic_energy": "Cs 99%"}, {"frequency_cm-1": 59, "symmetry": "B1u", "relative_intensity": null, "raman_active": false, "kinetic_energy": "Cs 100%"}, {"frequency_cm-1": 62, "symmetry": "A2g", "relative_intensity": null, "raman_active": false, "kinetic_energy": "Cs 98%"}, {"frequency_cm-1": 64, "symmetry": "B2u", "relative_intensity": null, "raman_active": false, "kinetic_energy": "Cs 62%, F 22%, Mn 16%"}, {"frequency_cm-1": 65, "symmetry": "B2g", "relative_intensity": null, "raman_active": true, "kinetic_energy": "Cs 100%"}, {"frequency_cm-1": 65, "symmetry": "A1g", "relative_intensity": null, "raman_active": true, "kinetic_energy": "Cs 59%, F 23%, Mn 17%"}, {"frequency_cm-1": 68, "symmetry": "Eg", "relative_intensity": null, "raman_active": true, "kinetic_energy": "Cs 86%"}, {"frequency_cm-1": 75, "symmetry": "Eg", "relative_intensity": null, "raman_active": true, "kinetic_energy": "Cs 41%, Pd 32%, F 26%"}, {"frequency_cm-1": 75, "symmetry": "A2u (∥ c)", "relative_intensity": 6, "raman_active": false, "kinetic_energy": "Cs 62%, Pd 22%"}, {"frequency_cm-1": 77, "symmetry": "A2g", "relative_intensity": null, "raman_active": false, "kinetic_energy": "F 99%"}, {"frequency_cm-1": 79, "symmetry": "B1g", "relative_intensity": null, "raman_active": true, "kinetic_energy": "Cs 55%, Pd 30%"}, {"frequency_cm-1": 79, "symmetry": "B1u", "relative_intensity": null, "raman_active": false, "kinetic_energy": "F 100%"}, {"frequency_cm-1": 81, "symmetry": "Eu (⊥ c)", "relative_intensity": 19, "raman_active": false, "kinetic_energy": "Cs 34%, Pd 30%, F 29%"}, {"frequency_cm-1": 82, "symmetry": "B2u", "relative_intensity": null, "raman_active": false, "kinetic_energy": "Cs 93%"}, {"frequency_cm-1": 91, "symmetry": "A2u (∥ c)", "relative_intensity": 6, "raman_active": false, "kinetic_energy": "Cs 79%"}, {"frequency_cm-1": 92, "symmetry": "B1g", "relative_intensity": null, "raman_active": true, "kinetic_energy": "Cs 42%, Pd 26%, F 22%"}, {"frequency_cm-1": 97, "symmetry": "Eg", "relative_intensity": null, "raman_active": true, "kinetic_energy": "F 81%"}, {"frequency_cm-1": 99, "symmetry": "Eu (⊥ c)", "relative_intensity": 0, "raman_active": false, "kinetic_energy": "F 85%"}, {"frequency_cm-1": 100, "symmetry": "Eg", "relative_intensity": null, "raman_active": true, "kinetic_energy": "F 92%"}, {"frequency_cm-1": 102, "symmetry": "A1g", "relative_intensity": null, "raman_active": true, "kinetic_energy": "Cs 40%, F 39%, Mn 20%"}, {"frequency_cm-1": 102, "symmetry": "B1g", "relative_intensity": null, "raman_active": true, "kinetic_energy": "F 50%, Mn 29%, Pd 18%"}, {"frequency_cm-1": 102, "symmetry": "B2u", "relative_intensity": null, "raman_active": false, "kinetic_energy": "Cs 44%, F 37%, Mn 19%"}, {"frequency_cm-1": 103, "symmetry": "Eu (⊥ c)", "relative_intensity": 2, "raman_active": false, "kinetic_energy": "F 83%"}, {"frequency_cm-1": 109, "symmetry": "A2u (∥ c)", "relative_intensity": 3, "raman_active": false, "kinetic_energy": "F 45%, Pd 31%, Mn 19%"}, {"frequency_cm-1": 110, "symmetry": "Eg", "relative_intensity": null, "raman_active": true, "kinetic_energy": "F 60%, Mn 28%"}, {"frequency_cm-1": 111, "symmetry": "Eu (⊥ c)", "relative_intensity": 5, "raman_active": false, "kinetic_energy": "F 65%, Mn 22%"}, {"frequency_cm-1": 126, "symmetry": "Eu (⊥ c)", "relative_intensity": 2, "raman_active": false, "kinetic_energy": "F 39%, Mn 39%, Pd 17%"}, {"frequency_cm-1": 129, "symmetry": "B2g", "relative_intensity": null, "raman_active": true, "kinetic_energy": "F 99%"}, {"frequency_cm-1": 130, "symmetry": "Eg", "relative_intensity": null, "raman_active": true, "kinetic_energy": "F 38%, Mn 35%, Pd 16%"}, {"frequency_cm-1": 134, "symmetry": "A1u", "relative_intensity": null, "raman_active": false, "kinetic_energy": "F 99%"}, {"frequency_cm-1": 161, "symmetry": "Eu (⊥ c)", "relative_intensity": 0, "raman_active": false, "kinetic_energy": "F 98%"}, {"frequency_cm-1": 161, "symmetry": "A2g", "relative_intensity": null, "raman_active": false, "kinetic_energy": "F 100%"}, {"frequency_cm-1": 161, "symmetry": "B1u", "relative_intensity": null, "raman_active": false, "kinetic_energy": "F 100%"}, {"frequency_cm-1": 163, "symmetry": "Eg", "relative_intensity": null, "raman_active": true, "kinetic_energy": "F 95%"}, {"frequency_cm-1": 182, "symmetry": "B2u", "relative_intensity": null, "raman_active": false, "kinetic_energy": "F 100%"}, {"frequency_cm-1": 185, "symmetry": "A1g", "relative_intensity": null, "raman_active": true, "kinetic_energy": "F 100%"}, {"frequency_cm-1": 185, "symmetry": "Eu (⊥ c)", "relative_intensity": 2, "raman_active": false, "kinetic_energy": "F 93%"}, {"frequency_cm-1": 186, "symmetry": "Eg", "relative_intensity": null, "raman_active": true, "kinetic_energy": "F 98%"}, {"frequency_cm-1": 213, "symmetry": "A2u (∥ c)", "relative_intensity": 7, "raman_active": false, "kinetic_energy": "F 71%, Pd 29%"}, {"frequency_cm-1": 216, "symmetry": "B2g", "relative_intensity": null, "raman_active": true, "kinetic_energy": "F 100%"}, {"frequency_cm-1": 219, "symmetry": "B1g", "relative_intensity": null, "raman_active": true, "kinetic_energy": "F 73%, Pd 26%"}, {"frequency_cm-1": 226, "symmetry": "Eu (⊥ c)", "relative_intensity": 14, "raman_active": false, "kinetic_energy": "F 89%"}, {"frequency_cm-1": 226, "symmetry": "Eg", "relative_intensity": null, "raman_active": true, "kinetic_energy": "F 87%"}, {"frequency_cm-1": 229, "symmetry": "A1u", "relative_intensity": null, "raman_active": false, "kinetic_energy": "F 100%"}, {"frequency_cm-1": 240, "symmetry": "Eu (⊥ c)", "relative_intensity": 99, "raman_active": false, "kinetic_energy": "F 63%, Mn 28%"}, {"frequency_cm-1": 240, "symmetry": "Eg", "relative_intensity": null, "raman_active": true, "kinetic_energy": "F 63%, Mn 27%"}, {"frequency_cm-1": 277, "symmetry": "A2u (∥ c)", "relative_intensity": 8, "raman_active": false, "kinetic_energy": "F 82%, Mn 18%"}, {"frequency_cm-1": 277, "symmetry": "B2u", "relative_intensity": null, "raman_active": false, "kinetic_energy": "F 82%, Mn 18%"}, {"frequency_cm-1": 278, "symmetry": "A1g", "relative_intensity": null, "raman_active": true, "kinetic_energy": "F 82%, Mn 18%"}, {"frequency_cm-1": 281, "symmetry": "Eg", "relative_intensity": null, "raman_active": true, "kinetic_energy": "F 89%"}, {"frequency_cm-1": 284, "symmetry": "Eu (⊥ c)", "relative_intensity": 3, "raman_active": false, "kinetic_energy": "F 87%"}, {"frequency_cm-1": 290, "symmetry": "B1g", "relative_intensity": null, "raman_active": true, "kinetic_energy": "F 87%"}, {"frequency_cm-1": 296, "symmetry": "Eu (⊥ c)", "relative_intensity": 2, "raman_active": false, "kinetic_energy": "F 100%"}, {"frequency_cm-1": 300, "symmetry": "Eg", "relative_intensity": null, "raman_active": true, "kinetic_energy": "F 98%"}, {"frequency_cm-1": 395, "symmetry": "A2u (∥ c)", "relative_intensity": 0, "raman_active": false, "kinetic_energy": "F 100%"}, {"frequency_cm-1": 395, "symmetry": "B1g", "relative_intensity": null, "raman_active": true, "kinetic_energy": "F 100%"}, {"frequency_cm-1": 428, "symmetry": "A1g", "relative_intensity": null, "raman_active": true, "kinetic_energy": "F 100%"}, {"frequency_cm-1": 443, "symmetry": "B2u", "relative_intensity": null, "raman_active": false, "kinetic_energy": "F 99%"}, {"frequency_cm-1": 448, "symmetry": "A2u (∥ c)", "relative_intensity": 0, "raman_active": false, "kinetic_energy": "F 100%", "motion": "stretches Mn–F"}, {"frequency_cm-1": 448, "symmetry": "B1g", "relative_intensity": null, "raman_active": true, "kinetic_energy": "F 100%", "motion": "stretches Mn–F"}, {"frequency_cm-1": 460, "symmetry": "Eg", "relative_intensity": null, "raman_active": true, "kinetic_energy": "F 72%, Pd 27%"}, {"frequency_cm-1": 460, "symmetry": "Eu (⊥ c)", "relative_intensity": 75, "raman_active": false, "kinetic_energy": "F 72%, Pd 27%"}, {"frequency_cm-1": 461, "symmetry": "A1g", "relative_intensity": null, "raman_active": true, "kinetic_energy": "F 100%", "motion": "stretches Mn–F"}, {"frequency_cm-1": 465, "symmetry": "B2u", "relative_intensity": null, "raman_active": false, "kinetic_energy": "F 100%", "motion": "stretches Mn–F"}, {"frequency_cm-1": 544, "symmetry": "B1g", "relative_intensity": null, "raman_active": true, "kinetic_energy": "F 100%", "motion": "stretches Mn–F"}, {"frequency_cm-1": 544, "symmetry": "A2u (∥ c)", "relative_intensity": 0, "raman_active": false, "kinetic_energy": "F 100%", "motion": "stretches Mn–F"}, {"frequency_cm-1": 546, "symmetry": "B2u", "relative_intensity": null, "raman_active": false, "kinetic_energy": "F 100%", "motion": "stretches Mn–F"}, {"frequency_cm-1": 547, "symmetry": "A1g", "relative_intensity": null, "raman_active": true, "kinetic_energy": "F 100%", "motion": "stretches Mn–F"}, {"frequency_cm-1": 586, "symmetry": "A2u (∥ c)", "relative_intensity": 100, "raman_active": false, "kinetic_energy": "F 55%, Mn 45%", "motion": "stretches Mn–F"}, {"frequency_cm-1": 589, "symmetry": "B2u", "relative_intensity": null, "raman_active": false, "kinetic_energy": "F 56%, Mn 44%", "motion": "stretches Mn–F"}, {"frequency_cm-1": 589, "symmetry": "A1g", "relative_intensity": null, "raman_active": true, "kinetic_energy": "F 56%, Mn 44%", "motion": "stretches Mn–F"}, {"frequency_cm-1": 608, "symmetry": "B1g", "relative_intensity": null, "raman_active": true, "kinetic_energy": "F 54%, Mn 46%", "motion": "stretches Mn–F"}, {"frequency_cm-1": 627, "symmetry": "Eg", "relative_intensity": null, "raman_active": true, "kinetic_energy": "F 56%, Mn 44%", "motion": "stretches Mn–F"}, {"frequency_cm-1": 627, "symmetry": "Eu (⊥ c)", "relative_intensity": 77, "raman_active": false, "kinetic_energy": "F 56%, Mn 44%", "motion": "stretches Mn–F"}]}, "structure": {"origin_choice": 2, "cell": {"a": 8.566, "c": 19.198}, "sites": [["Cs", "16f", 0.2581, 0, 0], ["Mn", "8e", 0, 0.25, 0.1231], ["Pd", "4a", 0, 0.75, 0.125], ["F", "8e", 0, 0.25, 0.0269], ["F", "8e", 0, 0.25, 0.2193], ["F", "16h", 0, 0.016, 0.8756], ["F", "16h", 0, 0.0368, 0.6269]], "relaxed_in": "r²SCAN+U (U = 1.7 eV on Mn)", "starting_structure": "a measured one from the Crystallography Open Database"}, "ground_state": {"method": "r²SCAN+U", "program": "dft", "energy_above_hull_meV_per_atom": 25, "magnetic_order": "antiferromagnetic"}, "notes_on_the_results": {"notes": ["The second strongest line, at 240 cm⁻¹, is 99% as strong as the strongest, so a small error could make them change places.", "The Born charges, as means over directions and each element's atoms, are 1.36 for Cs, 2.96 for Mn, 1.87 for Pd and −1.10 for F. A line's dipole needn't follow from the mean Born charges, since their principal values run from 0.62 to 2.50 for Pd and from −2.16 to −0.58 for F."]}, "run_times": {"this_property": ["r²SCAN+U finite-difference Γ-point phonons with their ground state (38 atoms, 32 k-points, spin-polarised): 43 min on 16 vCPUs (Intel Xeon).", "r²SCAN+U single point with Berry-phase polarisation, 23 runs (38 atoms, 4×4×4 k-mesh, spin-polarised): 35 s to 6.4 min each on 16 vCPUs, summing to 60 min.", "HSE06 single point (38 atoms, 9 k-points, spin-polarised): 5.2 min on 16 vCPUs (AMD EPYC).", "HSE06 DFPT permittivity and Born charges with their ground state (38 atoms, 9 k-points, further k-points of its own for the field's response, spin-polarised): 14 min on 32 vCPUs (AMD EPYC).", "Together these used 36 vCPU-hours."]}}